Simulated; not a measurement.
{"formula": "Rb2Pd2US4", "space_group": "C2/m", "property": "magnetic ground state among collinear orders", "method": {"name": "r²SCAN", "program": "dft", "known_error": "On compounds of Ce, Yb and the actinides in our tests, it told rightly whether a magnet has a net moment or is an antiferromagnet in 29 of 41, and gave moments to 30 of 43 that have no magnetic order. Its competing phases and elements may have used any of our builds. Put on one zero, their energies agreed within 0.13 meV per atom in nine of ten, but about one magnetic run in fifty ended in another state."}, "notes": ["The moments are spins alone, and a site's is that within a sphere whose radius is about 0.4 of its atom's shortest bond.", "A label such as S1 counts that element's sites, in the structure's order.", "The values with spin–orbit coupling rest on a further run, with no atom moved and the spins started along c. All the others leave it out. A small change in an actinide's spin doesn't show that the coupling matters little.", "A partly filled 5f shell has several states in r²SCAN, and a calculation can end in one that is up to 0.1 eV per atom above the lowest, with another gap and another ranking of the magnetic orders. In our tests, r²SCAN's volumes for metals with moments on uranium ran from 4% too small to 7% too large.", "The moments on uranium are the spins alone, without the orbital moment, which opposes the spin and is usually as large or larger. The real moments on uranium, and their order, may be quite different, and in many such metals they vanish.", "The fillings of the 5f orbitals in these states weren't compared, so some of the difference between them may not be a coupling of the spins.", "DFT can miss strong correlation in the 5f bands of uranium, so the real states at the Fermi level may be quite different.", "r²SCAN can give a metal moments that are too large, or that the real one lacks, and can choose the wrong order."], "caution": "Some of these results are doubtful; see the notes after them.", "structure": {"cell": {"a": 14.662, "b": 4.013, "c": 7.833, "beta": 109.26}, "sites": [["Rb", "4i", 0.1355, 0, 0.5692], ["Pd", "4i", 0.3127, 0, -0.0102], ["U", "2a", 0, 0, 0], ["S", "4i", 0.188, 0, 0.1755], ["S", "4i", 0.4836, 0, 0.2216]], "relaxed_in": "r²SCAN", "starting_structure": "a calculated one from the Alexandria database"}, "values": {"magnetic_order": "antiferromagnetic", "kind_of_order_is_decided_in_this_method": true, "net_moment_μB_per_formula_unit": 0.0, "site_moments_μB": {"U": [1.38, -1.38], "S1": [0.05, -0.05]}, "with_spin_orbit": {"sizes_of_spin_moments_μB": {"U": 1.22}}, "without_it_on_the_same_k_points": {"sizes_of_spin_moments_μB": {"U": 1.38}}, "list_of_orders": [{"order": "the ground state's order (spins opposed in all of the U–U pairs at 3.99 Å, half at 7.56 Å and all at 7.87 Å)", "energy_meV_per_magnetic_atom": -66}, {"order": "spins opposed in all of the U–U pairs at 3.99 Å, half at 7.56 Å and none at 7.87 Å", "energy_meV_per_magnetic_atom": -66}, {"order": "spins opposed in all of the U–U pairs at 3.99 Å, half at 7.56 Å and half at 7.87 Å", "energy_meV_per_magnetic_atom": -66}, {"order": "parallel spins", "energy_meV_per_magnetic_atom": 0}]}, "ground_state": {"method": "r²SCAN", "program": "dft", "energy_above_hull_meV_per_atom": 40}, "notes_on_the_results": {"notes": ["By their coarse meshes of k-points, the list's energies can be several meV off.", "Spins are opposed in all of the U–U pairs at 4.01 Å. The spins form alternating (1 1 −1) layers, 3.6 Å apart.", "This is the lowest state found from eight collinear starts. The list's distances and energies, per U, are from rougher runs with fewer k-points, on the structure relaxed from parallel spins. With the two compared states relaxed and with the full k-points, this state lies 76 meV per U below parallel spins. The list leaves out further states, from +2.2 up.", "Spin–orbit coupling takes the ground state's density of states at the Fermi level from 0.22 to 0.33 per eV per atom."]}}